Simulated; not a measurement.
{"formula": "SrMgSF2", "space_group": "P4mm", "property": "effective masses", "method": {"name": "r²SCAN without spin–orbit coupling or phonons, as the bare bands' conductivity masses, averaged over each edge's carriers at 300 K", "program": "The DFT code and BoltzTraP2 26.3.1", "known_error": "In our tests against HSE06 with spin–orbit coupling, r²SCAN's mean masses were 8% off for the electrons of 12 semiconductors and 13% off for the holes of nine, which were mostly too light."}, "notes": ["A carrier's mass is the harmonic mean over directions.", "The distance to the next band is the least at one k-point, among the states within 0.1 eV of the edge.", "Spin–orbit coupling splits a degenerate valence top, and can make the holes' density-of-states mass lighter.", "Values are capped at 50 mₑ. A heavier mass is only rough, and the interpolation's noise can make it far too light.", "The remaining notes are on the crystal's structure and ground state.", "The gap in r²SCAN is typically 20 to 30% too narrow, by our tests."], "values": {"electron_mass_mₑ": 0.45, "electron_masses_by_direction_mₑ": {"in the ab plane": 0.51, "along c": 0.36}, "electron_density_of_states_mass_mₑ": 0.44, "effective_density_of_conduction_states_at_300_K_per_cm3": 7.4e+18, "conduction_bottom_at": "Γ", "distance_to_the_next_conduction_band_eV": 0.45, "hole_mass_mₑ": 1.3, "hole_masses_by_direction_mₑ": {"in the ab plane": 0.84, "along c": "over 50"}, "hole_density_of_states_mass_mₑ": 4.8, "effective_density_of_valence_states_at_300_K_per_cm3": 2.7e+20, "valence_top_at": "Γ", "distance_to_the_next_valence_band_eV": 0.0}, "structure": {"cell": {"a": 3.948, "c": 5.602}, "sites": [["Sr", "1a", 0, 0, 0], ["Mg", "1b", 0.5, 0.5, 0.4005], ["S", "1b", 0.5, 0.5, 0.8298], ["F", "2c", 0.5, 0, 0.3096]], "relaxed_in": "r²SCAN", "starting_structure": "a calculated one from the Alexandria database"}, "ground_state": {"method": "r²SCAN", "program": "dft", "energy_above_hull_meV_per_atom": 78, "magnetic_order": "none"}, "notes_on_the_results": {"notes": ["Holes, whose edge lies at Γ: 0.84 mₑ in the ab plane and 150 along c, with a harmonic mean of 1.25. Their density-of-states mass, with all bands and valleys, is 4.84 mₑ. Two bands meet at the edge, to within 5 meV."]}, "run_times": {"this_property": ["r²SCAN single point with band energies, 7 runs (5 atoms, 96 k-points): from 4 s (bands at 1 k-point) to 12 s (bands at 320 k-points) on 4 vCPUs (AMD EPYC), summing to 56 s.", "BoltzTraP2, band interpolation and Boltzmann transport (5 atoms, 3 bands, 702 irreducible k-points): 43 s on 4 vCPUs (AMD EPYC).", "Together these used 6.6 vCPU-minutes."]}}